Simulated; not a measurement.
{"formula": "Ni3Ir", "space_group": "Pmmn", "property": "magnetic ground state among collinear orders", "method": {"name": "r²SCAN", "program": "dft", "known_error": "On metals of V to Ni other than oxides and halides in our tests, it told rightly whether a magnet has a net moment or is an antiferromagnet in 82 of 96, made strong magnets' net moments 14% too large on average, and gave moments to 13 of 22 that have no magnetic order. Its competing phases and elements may have used any of our builds. Put on one zero, their energies agreed within 0.13 meV per atom in nine of ten, but about one magnetic run in fifty ended in another state."}, "notes": ["The moments are spins alone, and a site's is that within a sphere whose radius is about 0.4 of its atom's shortest bond.", "A label such as Ni1 counts that element's sites, in the structure's order.", "The values with spin–orbit coupling rest on a further run, with no atom moved and the spins started along c. All the others leave it out.", "Moments that are too large can reverse the polarisation's sign, as they do in iron.", "In our tests r²SCAN made most magnetic metals' net moments too large, a few by over half. A weak moment can be several times too large, and even a large one may not be real.", "The magnetic orders were compared without spin–orbit coupling, which is strong on Ir, and can change which is lowest."], "caution": "Some of these results are doubtful; see the notes after them.", "values": {"magnetic_order": "ferromagnetic", "kind_of_order_is_decided_in_this_method": true, "net_moment_μB_per_formula_unit": 3.42, "magnetisation_T": 0.86, "site_moments_μB": {"Ni1": 0.86, "Ni2": 0.89, "Ir": 0.95}, "spin_polarisation_at_fermi_level_percent": -64, "with_spin_orbit": {"sizes_of_spin_moments_μB": {"Ni": 0.86, "Ir": 0.9}, "net_spin_moment_μB_per_formula_unit": 3.33}, "without_it_on_the_same_k_points": {"sizes_of_spin_moments_μB": {"Ni": 0.91, "Ir": 0.98}, "net_spin_moment_μB_per_formula_unit": 3.55}, "list_of_orders": [{"order": "parallel spins", "energy_meV_per_magnetic_atom": 0}, {"order": "spins opposed in all of the Ni2–Ni2 pairs at 2.52 Å, all of the Ni1–Ni2 pairs at 2.52 Å, none of the Ni2–Ni2 pairs at 2.53 Å and none of the Ir–Ni2 pairs at 2.56 Å (0.6 μB on Ni and 0.6 μB on Ir)", "energy_meV_per_magnetic_atom": 53}, {"order": "spins opposed in half of the Ni2–Ni2 pairs at 2.52 Å, none of the Ni1–Ni2 pairs at 2.52 Å, none of the Ni2–Ni2 pairs at 2.53 Å and none of the Ir–Ni2 pairs at 2.56 Å (0.6 μB on Ni and 0.4 μB on Ir)", "energy_meV_per_magnetic_atom": 58}]}, "structure": {"origin_choice": 2, "cell": {"a": 4.143, "b": 5.095, "c": 4.405}, "sites": [["Ni", "2a", 0.25, 0.25, 0.1669], ["Ni", "4e", 0.25, 0.001, 0.6625], ["Ir", "2b", 0.25, 0.75, 0.1664]], "relaxed_in": "r²SCAN", "starting_structure": "a calculated one from the Alexandria database"}, "ground_state": {"method": "r²SCAN", "program": "dft", "energy_above_hull_meV_per_atom": 36}, "notes_on_the_results": {"notes": ["By their coarse meshes of k-points, the list's energies can be several meV off.", "The polarisation is averaged over about 0.1 eV, and is negative since it favours the minority spin.", "Another structure of this formula, one from Alexandria in space group Pnma, lies 21 meV per atom below the crystal.", "This is the lowest state found from 26 collinear starts. The list's distances and energies, per Ni or Ir atom, are from rougher runs with fewer k-points, on the structure relaxed from parallel spins. With the two compared states relaxed and with the full k-points, the best other state lies 49 meV per Ni or Ir atom higher. The list leaves out further states, from +62 up."]}}